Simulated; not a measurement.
{"formula": "Cs3Y3PuO8", "space_group": "R-3m", "property": "electric field gradients and quadrupole couplings", "method": {"name": "r²SCAN+U (U = 1 eV on Pu)", "program": "dft", "known_error": "In our tests on 74 crystals, none a known magnet or with a U, 83 quadrupole couplings lay typically 10% from the measured ones, but small ones can be far off, and in four salts with nearly degenerate d orbitals Fe's Mössbauer splittings were mostly 1.6 to 3 times too large."}, "notes": ["The gradients are for atoms at rest. Vzz is the tensor's principal value of largest size. A coupling is the size of eQVzz/h, for the isotope's tabulated quadrupole moment Q (Stone, IAEA, INDC(NDS)-0833, 2021). A site's number counts its element's sites in the structure's order.", "Spin–orbit coupling is left out, which can move the gradients at and beside Pu. In our tests it moved some heavy elements' by next to nothing, and Bi's in Bi₂Se₃ by over half.", "The gradients are those of the magnetic state, whose order, uneven filling of the orbitals or slight distortion can give a site a gradient or an asymmetry that the structure's symmetry forbids. Where it makes a site's atoms differ, the largest is given. An NQR line leaves out the hyperfine field of that order, which would split it.", "The remaining notes are on the crystal's structure and ground state.", "With spin–orbit coupling a gap in r²SCAN+U is usually too narrow, so it needn't be nearer the real one than the gap without.", "r²SCAN+U can choose the wrong magnetic order, or give one to a crystal that really has none."], "caution": "The crystal's structure or ground state is in some doubt; see the notes after the results.", "values": {"sites": {"Cs": {"Vzz_1e21_V_per_m2": -20.5, "asymmetry": 0.3, "isotope": "133Cs", "quadrupole_coupling_size_MHz": 1.7, "highest_NQR_line_MHz": 0.361}, "Y": {"Vzz_1e21_V_per_m2": 11.0, "asymmetry": 0.0}, "Pu": {"Vzz_1e21_V_per_m2": null}, "O1": {"Vzz_1e21_V_per_m2": 0.29, "asymmetry": 0.0, "Vzz_axis": "along c", "isotope": "17O", "quadrupole_coupling_size_MHz": 0.181, "highest_NQR_line_MHz": 0.054}, "O2": {"Vzz_1e21_V_per_m2": 1.23, "asymmetry": 0.28, "Vzz_axis": "at 32° to its shortest bond (to Pu)", "isotope": "17O", "quadrupole_coupling_size_MHz": 0.76, "highest_NQR_line_MHz": 0.225}}}, "structure": {"cell": {"a": 7.027, "c": 20.803}, "sites": [["Cs", "9d", 0.5, 0, 0.5], ["Y", "9e", 0.5, 0, 0], ["Pu", "3a", 0, 0, 0], ["O", "6c", 0, 0, 0.28], ["O", "18h", 0.163, 0.837, 0.0517]], "relaxed_in": "r²SCAN+U (U = 1 eV on Pu)", "starting_structure": "a calculated one from the Alexandria database"}, "ground_state": {"method": "r²SCAN+U", "program": "dft", "energy_above_hull_meV_per_atom": 17, "magnetic_order": "ferromagnetic", "kind_of_order_is_decided_in_this_method": false}, "notes_on_the_results": {"notes": ["In 10²¹ V/m², Vzz comes out as +69.5 (asymmetry 0.00) at Pu. That isn't given as a value, since the f shell may be partly filled, and this calculation can't be relied on for which of its orbitals are filled.", "By Löwdin's projections, O1's p orbital along the axis of Vzz holds 1.66 electrons, and the two across it 1.67 each on average; O2's p orbital along the axis of Vzz holds 1.63 electrons, and the two across it 1.66 each on average. These counts move charge from anions to cations, so they compare only between sites with like neighbours, and to about 0.03 electron. In our tests an imbalance of under 0.2 electron followed the gradient poorly.", "The remaining notes are on the crystal's structure and ground state.", "The ground state's moments on plutonium are the spins alone, without the orbital moments that spin–orbit coupling brings. The real moments on plutonium, and their order, may be quite different, or they may vanish.", "The magnetic order is undecided, since the lowest states are too close to rank with confidence. The spins lie 7.0 Å or more apart and hardly couple, so they would be paramagnetic at all but the lowest temperatures.", "The electrons with a U may settle in several states, and this is the lowest that a search found in this cell."]}, "run_times": {"this_property": ["r²SCAN+U single point with electric field gradients (15 atoms, 162 k-points, spin-polarised): 65 s on 16 vCPUs (Intel Xeon).", "r²SCAN+U single point (15 atoms, 162 k-points, spin-polarised): 32 s on 16 vCPUs (Intel Xeon).", "Together these used 26 vCPU-minutes."]}}